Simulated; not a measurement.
{"material": "amorphous SiO₂/largely crystalline HfO₂ with an oxide layer of 50% Mg and 50% W, at 3.6×10¹⁴ cations/cm²", "family": "thinner and thicker dipole layers between amorphous silica and largely crystalline hafnia", "design": {"dopant": "Mg", "codopant": "W", "share": 50, "cations": 4}, "added_cations_1e14_per_cm2": {"Mg": 1.81, "W": 1.81}, "method": "Learned potentials made this structure. NEP89 quenched the two films, and PET-MAD relaxed them, and then, with every mass set to 25 u, melted the middle of the stack at 5000 K, held it at 3200 K for 4.5 ps, cooled it to 1400 K in 9 ps and then to 100 K, and relaxed it. r²SCAN at 500 eV (PAW, Γ point, dipole correction) then relaxed it for up to 12 steps, towards 0.12 eV/Å. Atoms tagged 0 stayed where the potentials put them, and those tagged 2 moved as one body. The undoped stacks' and crystalline oxides' values were calculated beforehand in the DFT code, with the same PAW files. A threshold shift is the vacuum step of a blank, which is the same stack with a layer of HfO₂, less this stack's. The blank's layer has as many cations as this one. What HSE06 adds to the blank is taken from a blank with eight. No cell was tested for whether bonds still join the silica to the hafnia.", "check_against_measurements": "At this dose the method failed its check. With La, Al and Y, mean shifts from the blank were 0.165 V off, where predicting no shift gives 0.166, though the three came out in the measured order. From the stack with no layer, which wasn't the check's zero, they were 0.05 V off. The measured values were interpolated or scaled from other doses, and the other elements and quantities are unchecked at this one. Measured with Mg alone, in other stacks: −0.2 V (Ritzenthaler et al., ICICDT 2015) and −0.5 V (Sato et al., VLSI Symposium 2008), both at unknown doses. No measured shift was compared for W.", "limits": "There is no silicon channel, gate metal or fixed charge, and the layer was put at the interface by hand. The potentials have no explicit long-range electrostatics. PET-MAD's energies favour large dipoles more than r²SCAN's do, so it probably exaggerates differences between layers. The slab's free faces can set its gap. The melt's height is fixed by an assumed volume for each oxide, which the added thickness mostly repeats.", "note": "This is one small glass. Its step scatters from glass to glass by 0.6 to 1.2 V, depending on the layer, so only the mean of many is a prediction. A state's shares are as the DFT code divides it among the atoms, and another division would give other shares.", "zero_of_the_shifts": "The blank only adds HfO₂ to HfO₂, which should shift nothing, yet its vacuum step lies 0.21 ± 0.05 V from that of the stack with no layer, for an unknown cause. So the zero of these shifts is unsure by about that much, and those from the blank were mostly more negative than the measured ones.", "threshold_shift_of_all_cells_V": {"mean": -0.209, "standard_error": 0.069, "cells": 128, "mean_from_the_stack_with_no_layer": 0.004}, "r2SCAN": {"vacuum_step_hafnia_less_silica_eV": -0.603, "slab_gap_eV": 2.738, "highest_filled_state_shares": {"O": 0.95, "Si": 0.04, "Hf": 0.0, "W": 0.0, "Mg": 0.01}, "lowest_empty_state_shares": {"O": 0.38, "Si": 0.0, "Hf": 0.09, "W": 0.53, "Mg": 0.0}, "threshold_shift_V": -0.32, "largest_force_left_eV_per_angstrom": 0.156, "dopants": {"Mg": {"effective_coordination_number": 3.15, "oxygen_bond_angstrom": 1.923, "share_of_its_oxygens_on_Si": 0.57, "share_of_its_oxygens_on_Hf": 0.14}, "W": {"effective_coordination_number": 4.56, "oxygen_bond_angstrom": 1.831, "share_of_its_oxygens_on_Si": 0.0, "share_of_its_oxygens_on_Hf": 0.8}}, "Si_O_Si_bridges": 42, "oxygens_on_one_Si": 12, "O_O_bonds": 0}, "structure_from_the_learned_potentials": {"cell_angstrom": [10.5, 10.5, 28.0], "elements": "O O Si Si Si O O O Si O O Si O O Si O Si O Si Si O O O O O Si O Si O O O O Si O Si Si O O Si O O O O Si O O O O O O Si O O Si O O O O O O Si O Si O Si Si O O O Si Si O O O O O O O Hf O O Hf O Hf O Hf Hf O Hf O Hf Hf O O Hf O O O Hf O O O O O O Hf O O Hf O O Hf O O Hf O Hf O Hf O Hf Hf Hf O Hf O Hf O O O Hf O O O O O O O O O Hf O O Hf O O O O O W Mg W O O Mg O", "tags": "111000111001100110111010000111100000001000100111101011110011111010111000221111211121221112211211222122211221112111112111122122111212121122111112111111111111", "positions_angstrom": [[5.29, 9.26, 10.592], [9.384, 0.314, 10.91], [3.404, 2.246, 13.56], [5.177, 0.056, 6.861], [10.236, 8.836, 7.247], [8.065, 0.122, 8.56], [6.874, 3.128, 12.372], [2.179, 9.29, 9.734], [9.546, 0.468, 12.536], [1.141, 4.42, 7.64], [4.697, 5.555, 5.68], [1.031, 2.446, 11.578], [8.202, 0.531, 13.352], [2.021, 5.082, 5.276], [1.091, 3.98, 6.074], [2.481, 2.669, 12.326], [4.991, 7.678, 10.683], [6.965, 6.523, 6.824], [8.964, 9.866, 9.705], [4.757, 4.979, 9.396], [1.47, 6.618, 9.485], [5.476, 10.496, 8.424], [8.15, 6.472, 9.324], [4.266, 1.364, 6.462], [8.49, 2.088, 6.831], [3.159, 6.142, 5.806], [2.283, 10.496, 5.49], [5.207, 0.267, 9.977], [7.885, 3.371, 9.959], [1.248, 1.303, 10.418], [4.972, 6.609, 9.461], [9.384, 10.019, 6.451], [2.674, 8.983, 6.004], [4.204, 9.258, 6.582], [2.622, 1.268, 6.474], [8.585, 3.684, 6.487], [8.774, 4.814, 7.668], [2.877, 6.382, 7.393], [2.287, 0.44, 9.577], [6.706, 0.15, 6.255], [2.934, 7.616, 5.122], [1.292, 8.655, 6.836], [0.971, 7.864, 11.726], [8.154, 0.487, 6.982], [1.854, 2.555, 5.896], [8.221, 8.671, 10.526], [3.175, 4.624, 9.286], [1.272, 6.705, 16.949], [5.352, 4.008, 10.527], [9.471, 7.399, 7.054], [6.616, 2.951, 10.776], [7.084, 4.106, 5.897], [8.693, 6.167, 11.825], [1.126, 8.729, 13.1], [6.197, 1.38, 10.558], [8.157, 4.316, 14.833], [10.009, 3.853, 5.641], [5.543, 4.683, 8.044], [3.46, 7.504, 11.213], [0.063, 1.718, 12.69], [7.84, 7.139, 10.802], [1.456, 7.924, 14.486], [2.02, 7.831, 10.477], [2.164, 1.002, 8.034], [1.302, 6.507, 15.292], [2.068, 5.464, 8.457], [0.419, 3.79, 11.01], [3.727, 0.847, 10.163], [2.636, 5.591, 15.261], [8.352, 6.4, 7.686], [6.032, 5.204, 6.57], [10.206, 9.215, 8.827], [9.206, 3.417, 21.233], [1.7, 10.278, 20.614], [1.914, 1.686, 18.993], [6.198, 5.747, 13.92], [10.261, 9.59, 13.234], [5.425, 10.151, 18.034], [3.143, 8.678, 21.063], [6.342, 7.134, 11.444], [4.556, 1.68, 19.422], [8.616, 5.975, 13.9], [9.785, 8.762, 22.878], [5.502, 3.469, 19.797], [1.731, 1.683, 22.539], [2.912, 1.642, 20.876], [6.033, 6.997, 15.436], [4.814, 5.676, 20.057], [3.653, 10.056, 14.41], [3.96, 3.46, 21.029], [8.518, 1.499, 21.028], [6.106, 6.135, 18.541], [6.683, 7.908, 17.393], [6.642, 4.834, 21.774], [5.722, 0.096, 20.088], [9.665, 3.629, 17.269], [9.597, 7.112, 20.992], [7.044, 7.825, 22.804], [5.768, 6.698, 21.853], [10.336, 8.744, 18.611], [9.711, 10.253, 20.738], [1.336, 3.634, 20.74], [1.812, 8.73, 22.693], [6.696, 2.075, 20.572], [2.455, 9.634, 12.963], [0.457, 7.004, 22.453], [1.554, 6.893, 20.754], [2.964, 9.997, 16.391], [3.119, 5.059, 17.174], [9.772, 1.824, 19.356], [1.723, 5.109, 22.762], [0.404, 0.196, 19.006], [7.27, 4.485, 18.988], [4.443, 6.743, 17.272], [2.196, 1.492, 16.696], [2.451, 1.455, 14.696], [8.551, 5.321, 20.994], [4.618, 8.409, 15.199], [7.801, 3.764, 16.967], [10.412, 5.958, 14.66], [0.521, 6.772, 18.838], [2.854, 5.254, 21.054], [0.343, 3.466, 22.434], [6.293, 10.415, 15.499], [8.213, 8.621, 21.399], [9.727, 1.501, 22.721], [4.072, 8.749, 17.453], [10.055, 5.131, 19.457], [9.087, 6.798, 17.774], [7.21, 10.415, 21.397], [0.496, 3.441, 18.733], [9.747, 5.292, 22.774], [6.614, 2.562, 15.665], [5.228, 8.469, 20.616], [7.252, 6.896, 20.229], [2.904, 8.537, 19.015], [3.773, 6.845, 22.114], [4.139, 0.102, 21.301], [7.152, 1.857, 17.927], [7.81, 9.357, 19.28], [6.218, 3.742, 14.029], [4.31, 1.733, 16.675], [2.141, 5.276, 18.944], [0.519, 10.351, 22.327], [1.856, 3.443, 17.072], [8.748, 9.576, 16.493], [7.791, 7.669, 14.676], [4.793, 4.218, 17.961], [0.512, 0.636, 17.08], [5.962, 1.128, 16.749], [8.062, 9.694, 14.644], [8.471, 8.496, 17.834], [6.717, 5.485, 16.64], [4.49, 1.01, 13.384], [9.302, 4.501, 10.387], [4.25, 3.472, 14.163]]}, "structure_after_r2SCAN": {"cell_angstrom": [10.5, 10.5, 28.0], "elements": "O O Si Si Si O O O Si O O Si O O Si O Si O Si Si O O O O O Si O Si O O O O Si O Si Si O O Si O O O O Si O O O O O O Si O O Si O O O O O O Si O Si O Si Si O O O Si Si O O O O O O O Hf O O Hf O Hf O Hf Hf O Hf O Hf Hf O O Hf O O O Hf O O O O O O Hf O O Hf O O Hf O O Hf O Hf O Hf O Hf Hf Hf O Hf O Hf O O O Hf O O O O O O O O O Hf O O Hf O O O O O W Mg W O O Mg O", "tags": "111000111001100110111010000111100000001000100111101011110011111010111000221111211121221112211211222122211221112111112111122122111212121122111112111111111111", "positions_angstrom": [[5.258, 9.29, 10.592], [9.322, 0.429, 10.825], [3.249, 2.666, 13.344], [5.177, 0.056, 6.861], [10.236, 8.836, 7.247], [8.065, 0.122, 8.56], [6.848, 3.309, 12.368], [2.212, 9.302, 9.662], [9.466, 0.719, 12.426], [1.141, 4.42, 7.64], [4.697, 5.555, 5.68], [0.936, 2.603, 11.326], [8.111, 0.814, 13.21], [2.021, 5.082, 5.276], [1.091, 3.98, 6.074], [2.341, 2.995, 12.074], [4.95, 7.706, 10.638], [6.965, 6.523, 6.824], [8.97, 9.898, 9.685], [4.734, 5.004, 9.381], [1.479, 6.642, 9.473], [5.476, 10.496, 8.424], [8.208, 6.441, 9.343], [4.266, 1.364, 6.462], [8.49, 2.088, 6.831], [3.159, 6.142, 5.806], [2.283, 10.496, 5.49], [5.196, 0.298, 9.978], [7.777, 3.341, 9.875], [1.219, 1.277, 10.395], [4.9, 6.643, 9.405], [9.384, 10.019, 6.451], [2.674, 8.983, 6.004], [4.204, 9.258, 6.582], [2.622, 1.268, 6.474], [8.585, 3.684, 6.487], [8.774, 4.814, 7.668], [2.877, 6.382, 7.393], [2.29, 0.45, 9.567], [6.706, 0.15, 6.255], [2.934, 7.616, 5.122], [1.292, 8.655, 6.836], [0.947, 8.041, 11.667], [8.154, 0.487, 6.982], [1.854, 2.555, 5.896], [8.177, 8.722, 10.461], [3.168, 4.612, 9.265], [1.152, 7.288, 16.865], [5.309, 4.06, 10.539], [9.471, 7.399, 7.054], [6.563, 2.99, 10.797], [7.084, 4.106, 5.897], [8.671, 6.426, 11.929], [1.088, 9.056, 12.933], [6.153, 1.409, 10.618], [7.967, 4.783, 14.786], [10.009, 3.853, 5.641], [5.543, 4.683, 8.044], [3.435, 7.536, 11.211], [-0.084, 2.035, 12.486], [7.834, 7.202, 10.788], [1.474, 8.38, 14.376], [2.013, 7.873, 10.444], [2.164, 1.002, 8.034], [1.18, 7.017, 15.229], [2.068, 5.464, 8.457], [0.371, 3.838, 10.51], [3.72, 0.89, 10.14], [2.459, 6.026, 15.196], [8.352, 6.4, 7.686], [6.032, 5.204, 6.57], [10.206, 9.215, 8.827], [8.953, 3.986, 21.13], [1.447, 10.847, 20.511], [1.665, 2.236, 18.882], [5.981, 6.178, 13.863], [10.227, 9.887, 13.086], [5.124, 10.708, 17.941], [2.89, 9.247, 20.96], [6.313, 7.139, 11.342], [4.326, 2.253, 19.322], [8.444, 6.474, 13.936], [9.531, 9.33, 22.775], [5.281, 4.042, 19.736], [1.478, 2.252, 22.436], [2.658, 2.21, 20.773], [5.763, 7.452, 15.337], [4.563, 6.257, 19.96], [3.422, 10.51, 14.283], [3.707, 4.029, 20.926], [8.264, 2.068, 20.926], [5.877, 6.705, 18.467], [6.438, 8.468, 17.303], [6.388, 5.403, 21.671], [5.471, 0.667, 20.0], [9.404, 4.182, 17.201], [9.344, 7.68, 20.889], [6.79, 8.393, 22.701], [5.515, 7.267, 21.75], [10.08, 9.31, 18.523], [9.458, 10.822, 20.635], [1.082, 4.202, 20.637], [1.558, 9.298, 22.59], [6.432, 2.64, 20.526], [2.37, 10.013, 12.731], [0.204, 7.573, 22.35], [1.301, 7.462, 20.651], [2.726, 10.544, 16.271], [2.906, 5.574, 17.13], [9.527, 2.389, 19.256], [1.47, 5.678, 22.659], [0.151, 0.769, 18.904], [7.046, 5.068, 18.938], [4.219, 7.276, 17.159], [1.903, 2.042, 16.495], [2.26, 1.961, 14.509], [8.297, 5.89, 20.891], [4.414, 8.928, 15.099], [7.541, 4.304, 16.895], [10.242, 6.546, 14.661], [0.275, 7.346, 18.728], [2.601, 5.823, 20.951], [0.09, 4.035, 22.331], [5.967, 11.029, 15.426], [7.96, 9.19, 21.296], [9.473, 2.07, 22.618], [3.807, 9.284, 17.338], [9.826, 5.71, 19.36], [8.873, 7.375, 17.643], [6.957, 10.983, 21.294], [0.256, 4.003, 18.631], [9.494, 5.861, 22.671], [6.296, 3.134, 15.609], [4.974, 9.038, 20.513], [7.005, 7.487, 20.131], [2.658, 9.097, 18.907], [3.519, 7.414, 22.011], [3.885, 0.671, 21.198], [6.833, 2.46, 17.876], [7.56, 9.95, 19.164], [6.068, 4.167, 13.873], [3.994, 2.343, 16.592], [1.9, 5.83, 18.857], [0.265, 10.92, 22.224], [1.613, 3.982, 16.981], [8.476, 10.157, 16.386], [7.51, 8.171, 14.622], [4.597, 4.772, 17.884], [0.259, 1.173, 16.965], [5.63, 1.707, 16.713], [7.643, 10.198, 14.6], [8.212, 9.065, 17.723], [6.522, 6.041, 16.586], [4.311, 1.411, 13.244], [9.241, 4.457, 9.859], [4.098, 3.921, 13.868]]}, "run_times": ["melt and quench of 2 cells with the learned potential PET-MAD, 64 runs (156 atoms): 2,168 to 6,032 s each on 4 vCPUs (AMD EPYC, Intel Xeon).", "r²SCAN relaxation, 128 runs (156 atoms): 76 to 901 s each on 16 vCPUs (AMD EPYC, Intel Xeon).", "HSE06 single point, 4 runs (156 atoms): 387 to 695 s each on 16 vCPUs (AMD EPYC)."]}